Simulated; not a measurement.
{"formula": "Mn2Ni9Zn", "space_group": "P4/mmm", "property": "electric field gradients and quadrupole couplings", "method": {"name": "r²SCAN", "program": "our DFT code", "known_error": "In our tests on 74 crystals, none a known magnet or with a U, 83 quadrupole couplings lay typically 10% from the measured ones, but small ones can be far off, and in four salts with nearly degenerate d orbitals Fe's Mössbauer splittings were mostly 1.6 to 3 times too large."}, "notes": ["The gradients are for atoms at rest. Vzz is the tensor's principal value of largest size. A coupling is the size of eQVzz/h, for the isotope's tabulated quadrupole moment Q (Stone, IAEA, INDC(NDS)-0833, 2021). A site's number counts its element's sites in the structure's order.", "The gradients are those of the magnetic state, whose order, uneven filling of the orbitals or slight distortion can give a site a gradient or an asymmetry that the structure's symmetry forbids. Where it makes a site's atoms differ, the largest is given. An NQR line leaves out the hyperfine field of that order, which would split it.", "The remaining notes are on the crystal's structure and ground state.", "r²SCAN can give a metal moments that are too large, or that the real one lacks, and can choose the wrong order."], "caution": "Some of these results are doubtful; see the notes after them.", "structure": {"cell": {"a": 3.549, "c": 10.574}, "sites": [["Mn", "2g", 0, 0, 0.332], ["Ni", "1c", 0.5, 0.5, 0], ["Ni", "2e", 0, 0.5, 0.5], ["Ni", "2h", 0.5, 0.5, 0.3324], ["Ni", "4i", 0, 0.5, 0.1655], ["Zn", "1a", 0, 0, 0]], "relaxed_in": "r²SCAN", "starting_structure": "a calculated one from the Alexandria database"}, "values": {"sites": {"Mn": {"Vzz_1e21_V_per_m2": -0.13, "asymmetry": 0.0, "Vzz_axis": "along c", "isotope": "55Mn", "quadrupole_coupling_size_MHz": 1.01, "highest_NQR_line_MHz": 0.302}, "Ni1": {"Vzz_1e21_V_per_m2": null}, "Ni2": {"Vzz_1e21_V_per_m2": 1.21, "asymmetry": 0.14, "isotope": "61Ni", "quadrupole_coupling_size_MHz": 4.75, "highest_NQR_line_MHz": 2.38}, "Ni3": {"Vzz_1e21_V_per_m2": 0.93, "asymmetry": 0.0, "isotope": "61Ni", "quadrupole_coupling_size_MHz": 3.63, "highest_NQR_line_MHz": 1.82}, "Ni4": {"Vzz_1e21_V_per_m2": 0.53, "asymmetry": 0.21, "isotope": "61Ni", "quadrupole_coupling_size_MHz": 2.09, "highest_NQR_line_MHz": 1.05}, "Zn": {"Vzz_1e21_V_per_m2": 0.25, "asymmetry": 0.0, "isotope": "67Zn", "quadrupole_coupling_size_MHz": 0.728, "highest_NQR_line_MHz": 0.219}}}, "ground_state": {"method": "r²SCAN", "program": "our DFT code", "energy_above_hull_meV_per_atom": 9, "magnetic_order": "ferromagnetic"}, "notes_on_the_results": {"notes": ["In 10²¹ V/m², Vzz comes out as +0.26 (asymmetry 0.00) at Ni1. That isn't given as a value, since it changes much with the k-points.", "By Löwdin's projections, Mn's d orbitals hold 5.72 electrons, and dxy + dx²−y² − (dxz + dyz)/2 − dz² is −0.01, with z along the axis of Vzz. These counts move charge from anions to cations, so they compare only between sites with like neighbours, and to about 0.03 electron. A positive imbalance makes Vzz more positive, but uneven p orbitals, which aren't counted, often outweigh it.", "The gradient at Ni2, Ni3 and Ni4 is less sure than the known error says. In our repeats of gradients over 0.3 × 10²¹ V/m² that passed our other checks, our DFT code's and VASP's sizes differed by over a quarter at 17 of 48 sites of Ni and 12 of 44 of Ir, against 4% of all others.", "At Ni2, Ni3, Ni4 and Zn, a coarser mesh of k-points may change the gradient by up to a quarter, or by 0.04 × 10²¹ V/m² where it is small."]}, "run_times": {"this_property": ["Our DFT code, r²SCAN single point with electric field gradients, 2 runs (12 atoms, spin-polarised): 46 s (726 k-points) and 71 s (1,352 k-points) on 16 vCPUs (AMD EPYC).", "Our DFT code, r²SCAN single point (12 atoms, 726 k-points, spin-polarised): 30 s on 16 vCPUs (AMD EPYC).", "Together these used 39 vCPU-minutes."]}}